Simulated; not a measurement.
{"conductor": "Al3Sc (L12)", "grain_boundary": "asymmetric 26.5° boundary (7 -12 4)/(-13 -6 2) (Σ19)", "series": ["Asymmetric high-angle grain boundaries in Al3Sc (L12)", "The asymmetric 26.5° boundary (7 -12 4)/(-13 -6 2) (Σ19) in cubic conductors"], "method_of_the_energies": "Plane-wave PAW DFT in our DFT code, at 0 K, without vibrations or spin–orbit coupling. The periodic cell has 412 atoms, and two boundaries about 15 Å apart, which an inversion makes alike. r²SCAN relaxed its atoms (to 0.015 eV/Å, on a coarser mesh, and without the program's test for saddles) and its third vector. The energies are single points on a mesh of 10 k-points in the whole zone, in a single layer along the normal, with a Gaussian smearing of 0.15 eV extrapolated to none, and with the search for lower electronic states on. Those in PBEsol and RPBE are on r²SCAN's structures, scaled evenly to each method's own bulk volume. The plane waves fade out smoothly around 450 eV in r²SCAN, 450 eV in PBEsol and 450 eV in RPBE. The boundary's energy is the excess over the perfect crystal, on the same k-points in the plane, so that much of their error cancels.", "method_of_the_resistance": "Landauer transmission at zero bias between two semi-infinite perfect crystals, from plane-wave PAW DFT in our DFT code, in r²SCAN, PBEsol and LAK (the meta-GGA of Lebeda, Aschebrock and Kümmel), all on one structure. The junction's potential comes from a slab of 632 atoms, with about 15 Å or more of each crystal, k-points that span 38 Å or more, a Gaussian smearing of 0.1 eV and no search for lower electronic states. Each crystal's potential comes from a bulk run of its own. The plane waves fade out smoothly around 330 eV in r²SCAN, 300 eV in PBEsol and 570 eV in LAK. The conductance per area, G, is averaged over the electrons' energies at 300 K, with the atoms at rest, and is summed over 26 inequivalent k-points in r²SCAN, on a fixed mesh of 8×6. With G₁ and G₂ the perfect crystals' ballistic conductances, the specific resistance is 1/G − (1/G₁ + 1/G₂)/2, a formula that takes the arriving electrons' directions to be randomised. 1 fΩ m² is 10⁻¹⁵ Ω m². The junction is one boundary of the periodic cell, cut midway to the next on each side, and not relaxed again. The program's second, refined self-consistent run was left out.", "structure_found_by": "Learned potentials only proposed the structures. 4 independent searches, and one more from their best, made 7,664 trials on the learned NEP89 and PET-MAD-XS, many with annealing, that varied the grains' slide and the boundary's number of atoms, and exchanged unlike atoms, at the crystal's own composition. The learned PET-MAD ranked the best, and another learned potential annealed the lowest again. r²SCAN relaxed 23 candidates, and this is the lowest that ended soundly, as the relaxation's mesh ranked them. No larger repeat was tried, and the search kept the boundary to a layer about 10 Å thick.", "tests": "These tests began from our usual meshes, which have a single layer of k-points along the normal. We tested one randomly drawn high-angle boundary in each of nine conductors, in r²SCAN. Grains about 1.7 times as thick changed the energy by at most 3%. Outside MoSi2, they changed the resistance by 4% in Cu and by under 2% in the rest. In six, 18 Å of each crystal in place of 11, and a finer sum over k-points, each changed the resistance by under 1%. MoSi2's changed by 7% with a longer slab and by 2% with a finer sum. Searches twice as long, from other seeds, changed the energy by at most 1.9% for eight boundaries in elemental metals and eight in compounds, but two of their resistances by 5 and 9%. For one boundary each in CoAl, RhAl, IrAl, NiSi and NiSi2, 22 Å of each crystal in place of 15 changed the resistance by at most 0.4%, though a crystal's potential had strayed by up to 0.5 eV. On 15 ordered grain boundaries in 11 conductors, 25 Å of each crystal in the slab changed the resistance by at most 0.5%. As a second code, SIESTA with TBtrans repeated 21 of our smaller general boundaries and faults in PBEsol, on the same structures and by the same formula. Of those, 9 had guests, and all were drawn at random. Our DFT code's whole resistance differed from SIESTA's by a median 0.9%, and by at most 19%.", "lab_check": "We found no usable measurement of the resistance of a boundary or fault in such a compound. On elemental metals' clean boundaries this method missed its lab check, as in earlier studies, since real polycrystals resisted up to several times as much. These energies haven't been compared with measurements.", "geometry": {"chosen": "At random, from the boundaries with unlike planes on the two sides that fit a small periodic cell, are turned by over 15° and lie over 10° from a symmetric one, leaving out those near Σ3 to Σ11. It stands for a general boundary, but isn't a draw from a real film's.", "lower grain": {"plane": "(7 -12 4)", "along_x": "[0 -1 -3]"}, "upper grain": {"plane": "(-13 -6 2)", "along_x": "[0 -1 -3]"}, "disorientation_deg": 26.5, "that_smallest_equivalent_rotation's_axis_from_the_boundary's_normal_deg": 22, "sigma": 19, "largest_strain_of_either_grain_in_the_plane_percent": 0.0, "r²SCAN_lattice_constants_A": [4.087, 4.087, 4.087]}, "doubts": ["Some of these results are doubtful; see the notes after them."], "energy_J_m2": {"r²SCAN": 1.16, "PBEsol": 1.13, "RPBE": 0.97}, "resistance": {"r²SCAN": {"specific_resistance_fOhm_m2": 1.79, "conductance_per_fOhm_m2": 0.2822, "perfect_crystal's_ballistic_conductance_per_fOhm_m2": {"lower grain": 0.567, "upper grain": 0.576}, "percent_of_channels_reflected": {"lower grain": 50.2, "upper grain": 51.0}, "percent_that_must_reflect_for_want_of_a_channel_at_the_same_wavevector_of_this_cell": {"lower grain": 2.0, "upper grain": 4.0}, "change_in_the_resistance_on_every_other_k_point_percent": 1.0}, "PBEsol": {"specific_resistance_fOhm_m2": 1.77, "conductance_per_fOhm_m2": 0.2846, "perfect_crystal's_ballistic_conductance_per_fOhm_m2": {"lower grain": 0.568, "upper grain": 0.578}, "percent_of_channels_reflected": {"lower grain": 49.9, "upper grain": 50.8}, "percent_that_must_reflect_for_want_of_a_channel_at_the_same_wavevector_of_this_cell": {"lower grain": 2.0, "upper grain": 4.0}, "change_in_the_resistance_on_every_other_k_point_percent": 1.2}, "LAK": {"specific_resistance_fOhm_m2": 1.81, "conductance_per_fOhm_m2": 0.2804, "perfect_crystal's_ballistic_conductance_per_fOhm_m2": {"lower grain": 0.566, "upper grain": 0.574}, "percent_of_channels_reflected": {"lower grain": 50.5, "upper grain": 51.2}, "percent_that_must_reflect_for_want_of_a_channel_at_the_same_wavevector_of_this_cell": {"lower grain": 3.0, "upper grain": 4.0}, "change_in_the_resistance_on_every_other_k_point_percent": 0.6}}, "its_range_across_methods_as_percent_of_their_mean": 2.4, "resistivity_that_one_such_boundary_across_a_line_every_10_nm_would_add_uOhm_cm": {"r²SCAN": 17.9, "PBEsol": 17.7, "LAK": 18.1}, "resistance_over_that_of_a_wall_that_scatters_every_electron_at_random": {"r²SCAN": 1.0, "PBEsol": 1.0, "LAK": 1.0}, "copper_by_the_same_methods": {"of": "the same boundary", "specific_resistance_fOhm_m2": {"r²SCAN": 0.187, "PBEsol": 0.186, "LAK": 0.19}, "this_one's_over_that": {"r²SCAN": 9.6, "PBEsol": 9.5, "LAK": 9.5}}, "another_form_of_this_boundary": {"about": "In r²SCAN, the highest form on which one of the searches ended, as the relaxation's mesh ranked them.", "energy_J_m2": 1.22, "specific_resistance_fOhm_m2": 1.67}, "the_boundary": {"about": "In r²SCAN, against the perfect crystal with as many atoms. An atom is disturbed if its dozen or so nearest neighbours lie, as a root mean square, over 0.29 Å from their places on either side, where one of the wrong element counts as missing.", "repeat's_area_A2": 241.4, "excess_volume_A3_per_A2": 0.49, "disturbed_atoms_per_nm2": 33.1, "thickness_of_their_layer_A": 8.1, "change_in_pairs_within_3.49_A_per_nm2": {"Al–Al": -8.3, "Al–Sc": -10.8, "Sc–Sc": 2.1}, "shortest_distances_A": {"Al–Al": {"here": 2.45, "in_the_bulk": 2.89}, "Al–Sc": {"here": 2.6, "in_the_bulk": 2.89}, "Sc–Sc": {"here": 3.21, "in_the_bulk": 4.09}}, "roomiest_hole's_distance_to_its_atoms_A": {"here": 2.31, "in_the_bulk": 2.04}}, "structure": {"repeat_in_the_plane_A": [[12.923, 0.0, 0.0], [1.2923, 18.6826, 0.0]], "lower_crystal": {"fills_the_heights_below_A": -0.071, "vectors_A": [[12.923, 0.0, 0.0], [1.2923, 18.6826, 0.0], [5.1692, -4.8271, 0.2827]], "atoms_A": [["Sc", 3.231, 8.716, 1.131], ["Al", 0.646, 9.341, 0.0], ["Al", 1.292, 10.191, 2.685], ["Al", 2.585, 11.442, 0.424]]}, "atoms_between_A": [["Al", 0.646, 9.341, 0.0], ["Sc", 7.108, 9.341, 0.0], ["Al", 10.34, 16.266, 0.151], ["Al", 3.883, 16.266, 0.16], ["Al", 5.817, 4.521, 0.239], ["Sc", 12.268, 4.514, 0.258], ["Al", 2.604, 11.447, 0.461], ["Al", 9.038, 11.441, 0.464], ["Al", 12.276, 18.369, 0.566], ["Sc", 5.814, 18.37, 0.572], ["Al", 7.746, 6.615, 0.669], ["Al", 1.294, 6.609, 0.686], ["Sc", 10.987, 13.538, 0.875], ["Al", 4.537, 13.535, 0.892], ["Al", 6.453, 1.795, 0.971], ["Al", 12.925, 1.79, 0.98], ["Al", 9.681, 8.714, 1.117], ["Sc", 3.254, 8.715, 1.138], ["Al", 12.926, 15.641, 1.289], ["Al", 6.462, 15.632, 1.302], ["Sc", 8.388, 3.887, 1.395], ["Al", 1.939, 3.892, 1.403], ["Al", 11.633, 10.809, 1.545], ["Al", 5.182, 10.821, 1.617], ["Sc", 1.945, 17.741, 1.699], ["Al", 8.395, 17.746, 1.709], ["Al", 10.323, 5.989, 1.805], ["Al", 3.884, 5.986, 1.808], ["Al", 13.6, 12.935, 1.99], ["Sc", 7.108, 12.915, 2.077], ["Al", 9.03, 1.162, 2.107], ["Al", 2.581, 1.165, 2.132], ["Sc", 12.286, 8.075, 2.215], ["Al", 5.826, 8.109, 2.273], ["Al", 2.597, 15.014, 2.427], ["Al", 9.047, 15.014, 2.431], ["Al", 10.981, 3.266, 2.518], ["Sc", 4.518, 3.27, 2.533], ["Al", 1.338, 10.181, 2.692], ["Al", 7.739, 10.199, 2.743], ["Sc", 10.974, 17.124, 2.836], ["Al", 4.524, 17.126, 2.84], ["Al", 6.445, 5.374, 2.928], ["Al", 12.917, 5.356, 2.939], ["Al", 9.711, 12.295, 3.186], ["Sc", 3.237, 12.305, 3.19], ["Al", 11.635, 0.549, 3.237], ["Al", 5.155, 0.543, 3.237], ["Al", 1.954, 7.432, 3.358], ["Sc", 8.385, 7.475, 3.408], ["Al", 11.619, 14.388, 3.567], ["Al", 5.171, 14.374, 3.617], ["Al", 7.088, 2.668, 3.673], ["Sc", 0.648, 2.657, 3.677], ["Al", 10.352, 9.579, 3.76], ["Al", 3.907, 9.579, 3.917], ["Al", 13.563, 16.489, 3.965], ["Sc", 7.1, 16.486, 3.984], ["Al", 9.025, 4.735, 4.064], ["Al", 2.591, 4.735, 4.119], ["Sc", 12.369, 11.7, 4.172], ["Al", 2.589, 18.61, 4.409], ["Al", 5.778, 11.672, 4.434], ["Al", 9.035, 18.595, 4.436], ["Al", 10.966, 6.855, 4.471], ["Sc", 4.523, 6.832, 4.478], ["Al", 1.315, 13.786, 4.731], ["Sc", 9.634, 2.015, 4.768], ["Al", 7.768, 13.755, 4.812], ["Al", 3.203, 2.036, 4.835], ["Al", 12.998, 8.914, 4.838], ["Al", 6.439, 8.951, 5.04], ["Sc", 3.225, 15.871, 5.077], ["Al", 9.667, 15.843, 5.106], ["Al", 11.606, 4.102, 5.197], ["Al", 5.127, 4.171, 5.309], ["Al", 11.639, 18.0, 5.466], ["Sc", 8.411, 11.042, 5.475], ["Al", 2.024, 11.073, 5.513], ["Al", 5.146, 17.991, 5.537], ["Sc", 0.587, 6.189, 5.616], ["Al", 7.066, 6.182, 5.625], ["Sc", 5.781, 1.471, 5.837], ["Al", 12.288, 1.434, 5.907], ["Al", 2.647, 8.189, 6.057], ["Al", 10.406, 13.043, 6.072], ["Al", 9.011, 8.358, 6.12], ["Al", 3.788, 13.17, 6.185], ["Al", 11.21, 10.399, 6.202], ["Sc", 12.204, 15.251, 6.213], ["Al", 5.775, 15.258, 6.251], ["Al", 1.324, 3.505, 6.441], ["Al", 7.631, 3.544, 6.592], ["Al", 1.322, 17.262, 6.623], ["Al", 7.715, 17.448, 6.643], ["Sc", 9.636, 5.63, 6.675], ["Sc", 4.498, 10.309, 6.883], ["Al", 3.232, 5.578, 6.887], ["Al", 13.008, 12.53, 6.95], ["Al", 11.53, 7.723, 7.081], ["Al", 6.377, 12.607, 7.141], ["Sc", 1.93, 0.773, 7.213], ["Al", 5.227, 7.414, 7.236], ["Al", 10.245, 2.911, 7.297], ["Sc", 8.415, 14.714, 7.469], ["Sc", 0.776, 9.499, 7.517], ["Al", 3.922, 3.011, 7.531], ["Al", 1.869, 14.686, 7.592], ["Al", 10.265, 16.967, 7.601], ["Al", 3.831, 16.658, 7.767], ["Al", 7.209, 9.863, 7.773], ["Al", 12.055, 4.812, 7.969], ["Sc", 11.164, 0.102, 8.05], ["Al", 4.741, 0.298, 8.081], ["Sc", 7.813, 0.983, 8.272], ["Al", 7.174, 5.931, 8.295], ["Al", 0.835, 6.804, 8.336], ["Sc", 10.003, 9.816, 8.429], ["Al", 12.86, 2.358, 8.631], ["Al", 5.951, 15.767, 8.853], ["Al", 3.12, 7.923, 8.88], ["Al", 12.406, 16.051, 8.885], ["Sc", 2.326, 12.225, 9.058], ["Al", 8.499, 12.172, 9.075], ["Al", 12.453, 11.164, 9.094], ["Al", 9.582, 7.137, 9.126], ["Al", 6.2, 3.269, 9.205], ["Sc", 1.91, 4.399, 9.271], ["Al", 1.79, 17.452, 9.362], ["Al", 8.213, 17.05, 9.459], ["Al", 5.662, 8.634, 9.586], ["Al", 10.155, 2.073, 9.603], ["Sc", 11.185, 13.535, 9.637], ["Al", 5.09, 13.167, 9.707], ["Al", 12.061, 8.496, 9.745], ["Al", 4.335, 18.376, 9.935], ["Sc", 8.88, 4.523, 9.996], ["Al", 10.726, 18.203, 10.115], ["Sc", 4.931, 5.804, 10.216], ["Al", 1.643, 9.747, 10.266], ["Al", 8.086, 9.597, 10.328], ["Al", 1.054, 14.493, 10.357], ["Al", 5.61, 0.757, 10.523], ["Sc", 7.591, 14.455, 10.571], ["Al", 11.565, 5.692, 10.576], ["Al", 4.301, 10.735, 10.677], ["Al", 12.089, 0.784, 10.708], ["Sc", 3.686, 15.627, 10.776], ["Al", 1.651, 1.972, 10.902], ["Al", 10.626, 10.849, 10.935], ["Al", 10.106, 15.691, 11.06], ["Al", 8.023, 1.948, 11.098], ["Al", 7.518, 6.895, 11.116], ["Sc", 1.121, 7.047, 11.15], ["Al", 4.188, 3.1, 11.307], ["Al", 6.839, 11.852, 11.39], ["Al", 13.307, 12.03, 11.428], ["Al", 6.231, 16.836, 11.513], ["Sc", 12.735, 16.826, 11.56], ["Al", 3.675, 8.132, 11.666], ["Al", 10.855, 3.236, 11.756], ["Sc", 10.105, 8.105, 11.767], ["Al", 3.028, 13.048, 11.857], ["Al", 9.47, 13.069, 12.03], ["Al", 6.81, 4.284, 12.05], ["Al", 0.477, 4.27, 12.054], ["Al", 2.398, 18.006, 12.07], ["Sc", 8.798, 17.99, 12.156], ["Al", 12.684, 9.309, 12.364], ["Sc", 6.212, 9.233, 12.376], ["Al", 3.009, 5.393, 12.491], ["Al", 5.575, 14.197, 12.527], ["Al", 12.031, 14.224, 12.541], ["Sc", 3.651, 0.485, 12.63], ["Al", 10.101, 0.509, 12.681], ["Al", 9.444, 5.448, 12.731], ["Sc", 2.356, 10.441, 12.918], ["Al", 8.784, 10.42, 13.002], ["Al", 1.728, 15.339, 13.038], ["Al", 5.554, 6.581, 13.178], ["Al", 8.177, 15.382, 13.189], ["Al", 6.198, 1.649, 13.192], ["Sc", 12.706, 1.65, 13.282], ["Al", 12.067, 6.597, 13.285], ["Al", 4.935, 11.586, 13.475], ["Sc", 11.377, 11.6, 13.583], ["Al", 4.3, 16.515, 13.602], ["Al", 2.35, 2.831, 13.658], ["Al", 10.755, 16.542, 13.729], ["Sc", 8.78, 2.826, 13.77], ["Al", 1.721, 7.771, 13.839], ["Al", 8.164, 7.764, 13.869], ["Al", 1.055, 12.769, 14.085], ["Sc", 7.52, 12.759, 14.14], ["Sc", 4.911, 3.973, 14.209], ["Al", 13.335, 17.676, 14.21], ["Al", 6.875, 17.68, 14.231], ["Al", 11.395, 3.994, 14.358], ["Al", 4.291, 8.943, 14.422], ["Al", 10.749, 8.936, 14.48], ["Sc", 3.644, 13.895, 14.644], ["Al", 10.102, 13.921, 14.728], ["Al", 1.734, 0.183, 14.746], ["Al", 8.168, 0.175, 14.808], ["Al", 7.506, 5.146, 14.818], ["Sc", 1.068, 5.142, 14.831], ["Al", 13.333, 10.106, 15.044], ["Al", 6.872, 10.106, 15.044]], "upper_crystal": {"fills_the_heights_above_A": 15.115, "vectors_A": [[-12.923, 0.0, 0.0], [-1.2923, -18.6826, 0.0], [-2.5846, -8.7603, 0.2827]], "atoms_A": [["Sc", 2.349, 8.631, 16.599], ["Al", -0.236, 7.469, 16.034], ["Al", 0.41, 10.106, 15.044], ["Al", 1.703, 7.782, 13.914]]}}, "notes_on_the_results": {"doubts": ["Fewer than two of the independent searches ended on a form that r²SCAN puts within 0.03 J/m² of this one, so a lower one may well exist.", "Atoms in the middle between the two boundaries lie up to 0.2 Å from the crystal's sites, so the junction is strained where it meets the perfect crystals, and a longer cell may give other values."]}, "run_times": ["r²SCAN relaxation of the bulk, in our DFT code (4 atoms): 6 s on 16 vCPUs (AMD EPYC).", "search for the boundary's low forms, on the learned potentials NEP89, PET-MAD-XS and PET-MAD, 5 runs: 10,875 to 11,105 s each on 32 vCPUs (AMD EPYC).", "anneals by molecular dynamics, and relaxations with a learned potential, and not DFT, 3 runs (412 to 444 atoms): 682 to 739 s each on one shared H100.", "r²SCAN relaxation of a form of the boundary, in our DFT code, 14 runs (412 atoms): 187 to 748 s each on 16 vCPUs (AMD EPYC 9755, AMD EPYC 9R45, Intel Xeon 6975P-C, Intel Xeon Platinum 8259CL).", "r²SCAN single points of the grains' perfect crystals, in our DFT code (4 atoms): 9 s on 16 vCPUs (Intel Xeon 6975P-C).", "r²SCAN relaxation of a form of the boundary, in our DFT code, 9 runs (420 to 448 atoms): 109 to 341 s each on 32 vCPUs (AMD EPYC, AMD EPYC 9755, Intel Xeon).", "r²SCAN single point of the bicrystal, in our DFT code, 2 runs (412 to 448 atoms): 62 to 63 s each on one H100.", "r²SCAN single points of the grains' perfect crystals, in our DFT code (4 atoms): 22 s on one H100.", "PBEsol relaxation of the bulk, in our DFT code (4 atoms): 6 s on 16 vCPUs (AMD EPYC).", "PBEsol single point of the bicrystal, in our DFT code (412 atoms): 29 s on one H100.", "PBEsol single points of the grains' perfect crystals, in our DFT code (4 atoms): 15 s on one H100.", "RPBE relaxation of the bulk, in our DFT code (4 atoms): 6 s on 16 vCPUs (AMD EPYC).", "RPBE single point of the bicrystal, in our DFT code (412 atoms): 34 s on one H100.", "RPBE single points of the grains' perfect crystals, in our DFT code (4 atoms): 22 s on one H100.", "r²SCAN transmission in our DFT code, 2 runs (632 to 650 atoms): 504 to 564 s each on one H100.", "PBEsol transmission in our DFT code (632 atoms): 462 s on one H100.", "LAK transmission in our DFT code (632 atoms): 1,603 s on one H100."]}